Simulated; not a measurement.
{"material": "amorphous Al₈₉Si₁₁ oxide", "nominal_atomic_percent": {"Al": 34.83, "O": 60.86, "Si": 4.31}, "how_its_cells_were_made": "The learned potential PET-MAD-S 1.6 cooled 6 melts of about 98 atoms (starting temperature 3200 to 3500 K) at 70 to 78 K/ps, with its pressure corrected to DFT's, to 45% of their starting temperature, and then to 300 K in a few ps. VASP, in r²SCAN+rVV10 without spin, then relaxed each glass's atoms and volume at 0 K. Springs kept the hot anions from pairing. So fast a quench leaves more disorder than a real glass has, and the composition may really crystallise or unmix.", "cell": "Number 6 of 6. One cell's values scatter about the glass's.", "atoms_in_the_cell": {"Al": 34, "O": 59, "Si": 4}, "structure": {"method": "A learned potential's quench, last relaxed in r²SCAN+rVV10 by our DFT code.", "cubic_cell_side_angstrom": 10.358, "positions_angstrom": {"Al": [[8.07, 9.82, 0.51], [6.46, 5.83, 9.9], [9.39, 1.12, 2.06], [2.81, 7.34, 1.46], [5.59, 2.93, 8.93], [8.87, 0.13, 6.41], [5.91, 7.36, 2.26], [2.13, 1.9, 4.98], [1.05, 10.35, 0.14], [3.03, 6.85, 6.97], [0.13, 3.68, 3.14], [3.58, 5.39, 9.27], [5.43, 2.26, 1.67], [1.73, 7.86, 9.03], [5.07, 9.5, 1.06], [3.42, 0.31, 9.31], [2.39, 1.62, 1.96], [9.31, 5.4, 9.91], [0.93, 0.51, 7.59], [4.96, 0.73, 3.8], [4.09, 1.79, 6.71], [2.57, 4.33, 6.36], [8.24, 2.85, 10.1], [10.04, 3.28, 6.28], [10.26, 7.9, 6.54], [5.11, 9.21, 5.72], [7.55, 3.04, 3.92], [8.13, 5.59, 2.05], [7.7, 9.13, 3.65], [1.04, 3.16, 8.94], [6.7, 6.04, 4.49], [2.7, 4.14, 1.08], [0.47, 6.82, 3.46], [3.49, 6.76, 4.34]], "O": [[2.4, 3.96, 9.71], [7.4, 4.73, 3.53], [9.06, 2.56, 3.03], [9.95, 5.32, 2.92], [5.97, 7.34, 9.31], [2.26, 6.86, 3.07], [7.95, 2.88, 5.61], [4.3, 8.14, 1.83], [3.22, 5.77, 0.78], [9.29, 4.8, 6.66], [8.79, 7.34, 7.26], [5.69, 8.96, 7.28], [8.82, 6.74, 0.75], [0.9, 1.41, 9.19], [1.39, 7.41, 7.35], [5.22, 4.62, 9.43], [5.6, 2.79, 7.0], [7.48, 2.85, 8.45], [6.42, 5.97, 1.31], [6.88, 5.87, 6.18], [2.01, 9.7, 8.74], [7.88, 5.53, 8.78], [8.4, 10.1, 2.33], [3.83, 7.94, 5.67], [0.02, 7.94, 2.24], [0.09, 7.36, 4.97], [8.28, 4.32, 0.77], [7.46, 7.31, 3.4], [3.81, 2.91, 1.6], [2.26, 0.98, 6.5], [9.82, 9.25, 0.07], [7.32, 0.72, 6.9], [2.54, 5.77, 5.39], [3.38, 3.01, 5.59], [3.53, 5.16, 7.51], [4.67, 0.58, 5.56], [6.28, 2.46, 0.19], [2.78, 0.58, 0.55], [6.64, 8.8, 1.32], [3.31, 7.13, 8.84], [9.94, 1.58, 6.77], [10.19, 9.56, 7.16], [0.72, 0.82, 1.77], [1.22, 3.61, 7.24], [8.68, 1.3, 0.45], [0.39, 6.68, 9.79], [1.73, 8.36, 0.48], [5.9, 9.44, 4.09], [1.44, 3.33, 2.03], [5.11, 6.44, 3.76], [4.11, 1.73, 8.53], [8.63, 9.69, 4.94], [4.8, 9.64, 9.68], [2.97, 1.18, 3.59], [0.72, 3.05, 4.72], [9.87, 3.75, 9.47], [6.07, 2.22, 3.39], [7.36, 9.67, 9.29], [4.99, 0.58, 1.99]], "Si": [[7.16, 2.29, 6.93], [8.19, 5.88, 7.15], [10.2, 7.73, 0.68], [6.08, 8.84, 8.81]]}}, "density": {"method": "The volume that VASP's r²SCAN+rVV10 gave after the learned potential's quench.", "known_error": "It was 4% from the measured density (root mean square) in 45 oxide glasses and dense films.", "g_per_cm3": 2.95}, "thermal_conductivity": {"method": "Calculated by the harmonic theory of Allen and Feldman, in r²SCAN+rVV10 without spin, by our plane-wave PAW DFT code. That relaxed the cell's atoms again at its volume, to 0.003 eV/Å, and found its force constants by perturbation theory, at 500 eV and Γ. They were interpolated to 4×4×4 wavevectors, with the long-ranged forces of the Born charges. A mode's diffusivity sums its couplings to the others by the heat flux, and we gave that sum's delta function a Gaussian's standard deviation of 1.6 meV, which is four spacings of the lower half of the modes. The modes have Bose–Einstein statistics, and the structure is frozen at every temperature. Anharmonicity, the long free paths of sound waves, any electrons' heat and a film's interfaces are left out.", "known_error": "It usually reads low, and it failed its check on films. For about 55 bulk oxide glasses at room temperature, it gave a median 0.8 of the measured value, and 0.65 to 1.1 for eight in ten. About a quarter of those were measured as diffusivities, which we multiplied by our own heat capacities. For 19 oxide and nitride films the median was 0.8 too, but that range was 0.5 to 1.6, and it predicted the changes between one laboratory's films no better than assuming none. In–Zn and In–Ga–Zn oxides read 0.45 to 0.75, and no oxide of Hf or Zr could be checked. Other temperatures are nearly unchecked, and the cold values can be much lower still, as Si₃N₄'s was at 100 K.", "at_300_k_w_per_m_k": 1.37, "along_x_y_and_z_at_300_k_w_per_m_k": [1.31, 1.3, 1.51], "by_temperature_w_per_m_k": {"100 K": 0.541, "150 K": 0.845, "200 K": 1.08, "250 K": 1.25, "300 K": 1.37, "400 K": 1.53, "500 K": 1.63, "600 K": 1.68}}, "dielectric_response": {"method": "Perturbation theory in r²SCAN+rVV10 by our DFT code, on a shifted 2×2×2 mesh, with the ions' part from the harmonic modes at Γ. One soft mode can dominate that part in a cell.", "known_error": "These weren't themselves checked against measurements. In 356 oxide cells both constants were a median 2% above those of a method in VASP, whose static constant erred by about 25% against measured oxides. That one was 1.6 to 1.8 times too high for five of nine films with much La or Zr, and only 0.4 to 0.6 of the four highest measured constants, those of Nb₂O₅, SrTa₂O₆, LaLuO₃ and a bismuth borate.", "electronic_dielectric_constant": 2.68, "static_dielectric_constant": 7.24, "mean_born_charges_e": {"Al": 2.72, "O": -1.78, "Si": 3.15}}, "run_times": ["r²SCAN+rVV10 relaxation, perturbation theory with a field and Allen–Feldman sums in our DFT code (97 atoms): 359 s on 16 vCPUs (AMD EPYC)."]}